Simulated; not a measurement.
{"formula": "CuMg2F6", "space_group": "P4_2/mnm", "property": "lattice thermal conductivity", "of": {"temperature_K": 300}, "method": {"name": "the phonons' Boltzmann equation by relaxation times, with three-phonon and isotope scattering but none by spins, and wave-like tunnelling between branches, on forces from r²SCAN", "program": "The DFT code and phono3py 4.13, with our own scripts for the force constants", "known_error": "In our tests near 300 K, some in PBEsol, crystals that were too anharmonic for this method or had imaginary modes came out at 0.3 to 4 times the measured value."}, "notes": ["The crystal is taken as perfectly ordered, and any mixing of its elements on one kind of site, as in a solid solution, would usually lower the conductivity, and greatly if their masses differ widely.", "An element's sites are numbered in the order in which the structure lists them.", "Wavevectors q are in the reciprocal axes of the conventional cell.", "The remaining notes are on the crystal's structure and ground state.", "r²SCAN can choose the wrong magnetic order, or give one to a crystal that really has none."], "caution": "Some of these results are doubtful; see the notes after them.", "values": {"conductivity_W_per_m_K": null}, "structure": {"cell": {"a": 4.581, "c": 9.387}, "sites": [["Cu", "2a", 0, 0, 0], ["Mg", "4e", 0, 0, 0.3317], ["F", "4f", 0.2982, 0.2982, 0], ["F", "8j", 0.2996, 0.2996, 0.3282]], "relaxed_in": "r²SCAN", "starting_structure": "a calculated one from the Alexandria database"}, "ground_state": {"method": "r²SCAN", "program": "dft", "energy_above_hull_meV_per_atom": 25, "magnetic_order": "antiferromagnetic"}, "notes_on_the_results": {"notes": ["The conductivity isn't settled, since the fitted force constants give imaginary phonons, among them a long sound wave of 13i cm⁻¹ at q = (1/9, 0, 0) (in the Brillouin zone of P4_2/mnm), moving the atoms mostly along c, with 55% of its kinetic energy on F (40% on F2 and 15% on F1), 23% on Cu and 22% on Mg, so the crystal may be unstable at 0 K in this method, though the error from the fit or the k-points can be as large in a soft mode.", "With the imaginary modes simply left out, phono3py gives 2.8 W/(m K) at 300 K, as a mean over directions, with principal values from 2.7 to 2.9. That is by relaxation times and tunnelling, and without four-phonon scattering. It may be far off, and counts as no value. In our test in DFT, five real crystals with modes of up to 110i cm⁻¹ came out at 0.3 to 1.9 times their measured conductivities.", "The forces are those of the antiferromagnetic state that was calculated, at 0 K. Its spins then have less symmetry than the crystal, so the fit averages the force constants over their domains, and misses the harmonic forces by 3.5%. Heat that the spins carry is left out, and so is their scattering of phonons. That scattering would lower the lattice's part, above all where the spins are disordered. In our test at 300 K, MnF₂, MnO and MnTe, and NiO and Fe₂O₃ with a U, came out at 0.7 to 1.4 times their measured conductivities, but Cr₂O₃ at 3.4 times.", "Its harmonic spectrum, by frozen waves, leaves it unsettled whether any mode is imaginary. The lowest came out at 13i cm⁻¹ at Z.", "The remaining notes are on the crystal's structure and ground state.", "Learned potentials relaxed some other structures of this formula and put them higher, and DFT didn't calculate them, so one may still be lower.", "Without a U, the gap in r²SCAN of a compound with moments on an open d shell can be several times too narrow."]}, "run_times": {"this_property": ["Drawing of randomly displaced supercells: 3 s on 4 vCPUs (AMD EPYC).", "r²SCAN single point, 38 runs (spin-polarised): from 33 s (144 atoms, 4 k-points) to 5.2 min (180 atoms, 2×2×2 k-mesh) on 16 vCPUs, summing to 63 min.", "PBEsol+U single point, 2 runs (36 atoms, 24 k-points, spin-polarised): 29 to 34 s each on 4 vCPUs (AMD EPYC).", "PBEsol+U single point (36 atoms, 108 k-points, spin-polarised): 30 s on 16 vCPUs (AMD EPYC).", "PBEsol+U search for the lowest filling of the orbitals (36 atoms, 8 k-points, spin-polarised, light settings): 2.0 min on 4 vCPUs (AMD EPYC).", "PBEsol+U relaxation (36 atoms, 24 k-points, spin-polarised, 5 steps): 16 s on 16 vCPUs (AMD EPYC).", "PBEsol+U single point with band energies, 2 runs (36 atoms, 108 k-points, spin-polarised): 41 s (bands at 29 k-points) and 51 s (bands at 53 k-points) on 16 vCPUs.", "PBEsol+U DFPT permittivity and Born charges with their ground state (36 atoms, 24 k-points, further k-points of its own for the field's response, spin-polarised): 52 s on 16 vCPUs (AMD EPYC).", "phono3py, harmonic phonons, after a fit of force constants to given forces (18 atoms, 405 q-points): 37 s on 16 vCPUs (AMD EPYC).", "phono3py, phonon Boltzmann transport by relaxation times with three-phonon scattering, after a fit of force constants to given forces (18 atoms, 405 q-points): 89 s on 16 vCPUs (AMD EPYC).", "Together these used 18 vCPU-hours."]}}